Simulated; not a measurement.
{"formula": "CsRe3Se4Br2", "space_group": "P2_1/c", "property": "band gap", "method": {"name": "HSE06, without phonons or spin–orbit coupling, but for the values that name the coupling", "program": "dft", "known_error": "We have no test on such crystals, and in our tests on other compounds of early transition metals HSE06 was usually wider than the measured gap, mostly an edge of absorption, by 0.4 to 1.0 eV."}, "notes": ["HSE06's band edges were sought on its k-mesh, at points where the ground state's bands lie at or near their edges, and where its own levels pointed to a narrower gap. So a place that symmetry doesn't fix is usually taken from those bands, and is only rough.", "The change that spin–orbit coupling makes to the gap is from HSE06 made self-consistent with it.", "Coordinates of k are in the reciprocal axes of the conventional cell."], "structure": {"cell": {"a": 6.573, "b": 18.624, "c": 9.945, "beta": 115.35}, "sites": [["Cs", "4e", 0.042, 0.1892, 0.0477], ["Re", "4e", 0.1438, 0.58, 0.1115], ["Re", "4e", 0.174, 0.0609, 0.6541], ["Re", "4e", 0.2115, 0.0046, 0.4261], ["Se", "4e", 0.1045, 0.522, 0.3307], ["Se", "4e", 0.1785, 0.6288, 0.8844], ["Se", "4e", 0.237, 0.1383, 0.466], ["Se", "4e", 0.4835, 0.0149, 0.2966], ["Br", "4e", 0.3305, 0.695, 0.2549], ["Br", "4e", 0.4081, 0.147, 0.8636]], "relaxed_in": "r²SCAN+rVV10", "starting_structure": "a measured one from the Crystallography Open Database"}, "values": {"band_gap_eV": 2.13, "gap_type": "indirect", "valence_top_at": "near k = (0.2, 0.5, −0.4)", "conduction_bottom_at": "zone-boundary point k = (0.5, 0.5, −0.5)", "least_direct_gap_eV": 2.32, "least_direct_gap_at": "near k = (0.45, 0.08, −0.5)", "band_gap_with_spin_orbit_eV": 2.03, "least_direct_gap_with_spin_orbit_eV": 2.21}, "ground_state": {"method": "r²SCAN+rVV10", "program": "dft", "energy_above_hull_meV_per_atom": 0, "band_gap_eV": 1.61, "band_gap_with_spin_orbit_eV": 1.53, "magnetic_order": "none"}, "notes_on_the_results": {"notes": ["At their nearest, the two edges' k-points lie 0.29 Å⁻¹ apart."]}, "run_times": {"this_property": ["HSE06 single point with band energies, 2 runs (40 atoms, 6 k-points): 69 s (bands at 8 k-points) and 2.5 min (bands at 3 k-points) on 32 vCPUs (Intel Xeon).", "HSE06+SOC single point with band energies (40 atoms, 6 k-points, bands at 3 k-points): 10 min on 32 vCPUs (Intel Xeon).", "Together these used 7.5 vCPU-hours."]}}